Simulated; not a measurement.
{"formula": "NaYbSe2", "space_group": "R-3m", "property": "relaxed structure and formation energy", "method": {"name": "r²SCAN", "program": "our DFT code", "known_error": "On compounds other than oxides and halides in our tests, it missed measured formation enthalpies by 0.06 eV per atom and volumes by 1.6% on average."}, "notes": ["A learned potential took the relaxation's first steps, and DFT finished it. No distortion of lower symmetry was looked for, except any that an order of spins or orbitals brings, so the crystal may be unstable against one.", "The values with spin–orbit coupling rest on a further run, with no atom moved and the spins started along c. All the others leave it out. In our tests on six compounds, our DFT code and VASP differed by 0.01 eV per atom on average in the coupling's effect on the formation energy.", "The hull is built from a list of measured and predicted phases of these elements, in the same method. Most of those were relaxed by a learned potential and then loosely by DFT, which in a few left the potential's cell as it was.", "The states at the Fermi level are averaged over about 0.1 eV.", "The formation energy is relative to bcc Na, fcc Yb and trigonal Se.", "r²SCAN binds trivalent Yb too weakly, by about 0.6 eV for each Yb atom beyond its usual error, and divalent YbCl₂ by 0.4, in our tests against measurement. It also puts Yb's filled 4f levels too high, which narrows the gap of a compound of divalent Yb or closes it.", "r²SCAN can give a metal moments that are too large, or that the real one lacks, and can choose the wrong order."], "caution": "Some of these results are doubtful; see the notes after them.", "values": {"formation_energy_eV_per_atom": -1.763, "energy_above_hull_meV_per_atom": 11, "cohesive_energy_eV_per_atom": 3.8, "band_gap_eV": 0.0, "states_at_fermi_level_per_eV_per_atom": 0.75, "unenhanced_sommerfeld_coefficient_mJ_per_K2_per_mol_of_atoms": 1.76, "density_g_per_cm3": 5.86, "volume_Å3_per_atom": 25.06, "magnetic_order": "antiferromagnetic", "kind_of_order_is_decided_in_this_method": true, "net_moment_μB_per_formula_unit": 0.0, "formation_energy_with_spin_orbit_eV_per_atom": -1.785, "band_gap_with_spin_orbit_eV": 0.0, "states_at_fermi_level_with_spin_orbit_per_eV_per_atom": 0.83, "dimensions_of_bonding": 3, "is_polar": false, "nearest_neighbours_Å": {"Yb–Se": 2.84, "Na–Se": 3.02}, "neighbours": {"Na": "6 Se at 3.02 Å [NaSe₆ octahedron, angles 86 to 94°]", "Yb": "6 Se at 2.84 Å [YbSe₆ octahedron]", "Se": "3 Yb at 2.84 Å and 3 Na at 3.02 Å"}, "lowest_mixture_of_other_formulas": [{"formula": "NaYb2Se3", "space_group": "Immm", "share_of_atoms": 0.75, "formation_energy_eV_per_atom": -2.034, "structure_is_by_analogy": true}, {"formula": "Na2Se2", "space_group": "P6_3/mmc", "share_of_atoms": 0.25, "formation_energy_eV_per_atom": -0.997, "structure_is_from": "the Materials Project"}], "energy_above_that_mixture_meV_per_atom": 11}, "measured": ["Measured at 298 K: a = 4.057 Å and c = 20.772 Å (Gray et al., Zeitschrift für Kristallographie - New Crystal Structures 218, 19, 2003; COD 8100306). The relaxed volume is 1.6% larger. In the measured cell, the relaxed fractional coordinates put every atom within 0.01 Å of its measured place.", "The measured optical gap is about 1.9 eV, at an unstated temperature, by optical absorption, taken here to be of the form with space group R-3m (quoted by Jia et al., arXiv:2003.09859, 2020).", "Measurements find no magnetic order, down to 0.05 K, from the specific heat, on single crystals (Ranjith et al., arXiv:1911.12712, 2019).", "The measured effective moment of the f ion is 4.5 μB, fitted above 70 K, from a Curie–Weiss fit, on single crystals (Ranjith et al., arXiv:1911.12712, 2019).", "The measured effective moment of the f ion is 4.54 μB, in the basal plane, fitted above 100 K, from a Curie–Weiss fit, on a single crystal (Zhu et al., arXiv:2112.06523, 2021).", "The measured pressure of the first change of structure is about 11 GPa, to a P-3m1 structure, by x-ray diffraction, on a powder (Jia et al., arXiv:2003.09859, 2020).", "Measured: band gap 1.9 eV (optical absorption).", "Measured: saturation moment per atom 0.375 μB (single crystal, in a saturating field, in the basal plane, 0.47 K, high-field magnetization).", "Measured: saturation moment per atom 0.1225 μB (single crystal, in a saturating field, along c, 0.47 K, pulsed-field magnetization).", "Measured: volume 24.67 Å³/atom (298 K, diffraction)."], "structure": {"cell": {"a": 4.118, "c": 20.473}, "sites": [["Na", "3a", 0, 0, 0], ["Yb", "3b", 0, 0, 0.5], ["Se", "6c", 0, 0, 0.2427]], "relaxed_in": "r²SCAN", "before_relaxation": {"source": "a measured one from the Crystallography Open Database", "space_group": "R-3m", "cell": {"a": 4.057, "c": 20.772}, "sites": [["Na", "3a", 0, 0, 0], ["Yb", "3b", 0, 0, 0.5], ["Se", "6c", 0, 0, 0.2424]]}}, "notes_on_the_results": {"notes": ["Learned potentials relaxed some other structures of this formula and put them higher, and DFT didn't calculate them, so one may still be lower. The nearest is in space group P6_3/mmc, and is estimated to lie about 20 meV per atom higher.", "The relaxed crystal is itself among the listed phases, one from the Materials Project, and the Materials Project or the COD lists a sample in its space group.", "With an open 4f shell on Yb, the crystal may really have a gap: in our tests r²SCAN left none in NaYbS₂, to which HSE06 gave 2.2 eV."]}, "run_times": {"relaxation_and_ground_state": ["Our DFT code, r²SCAN single point, 10 runs: from 7 s (4 atoms, 392 k-points, light settings) to 77 s (4 atoms, 108 k-points, spin-polarised, light settings) on 4 vCPUs (AMD EPYC), summing to 5.1 min.", "Our DFT code, r²SCAN single point, 4 runs (spin-polarised): from 15 s (8 atoms, 196 k-points, light settings) to 3.3 min (16 atoms, 108 k-points, light settings) on 16 vCPUs (AMD EPYC), summing to 5.8 min.", "Our DFT code, r²SCAN relaxation (4 atoms, 392 k-points, spin-polarised, 6 steps): 2.6 min on 4 vCPUs (AMD EPYC).", "Our DFT code, r²SCAN relaxation, 2 runs (spin-polarised, 7 steps): 3.9 min (4 atoms, 2,048 k-points) and 6.9 min (8 atoms, 1,024 k-points) on 16 vCPUs (AMD EPYC).", "Our DFT code, r²SCAN single point with band energies (8 atoms, 1,024 k-points, bands at 282 k-points, spin-polarised): 2.1 min on 16 vCPUs (AMD EPYC).", "Our DFT code, r²SCAN single point with density of states (8 atoms, 96 k-points, 768-point k-mesh for the density of states, spin-polarised): 24 s on 16 vCPUs (AMD EPYC).", "Our DFT code, r²SCAN+SOC single point with density of states (8 atoms, 96 k-points, 768-point k-mesh for the density of states): 3.4 min on 16 vCPUs (AMD EPYC).", "Together these used 6.5 vCPU-hours."]}}